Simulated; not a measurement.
{"formula": "FeIr4Ga3", "space_group": "P4/mmm", "property": "relaxed structure and formation energy", "method": {"name": "r²SCAN", "program": "our DFT code", "known_error": "On magnetic metals in our tests, it missed measured formation enthalpies by 0.08 eV per atom and volumes by 2% on average. Its competing phases and elements may have used any of our builds. Put on one zero, their energies agreed within 0.13 meV per atom in nine of ten, but about one magnetic run in fifty ended in another state."}, "notes": ["A learned potential took the relaxation's first steps, and DFT finished it. No distortion of lower symmetry was looked for, except any that an order of spins or orbitals brings, so the crystal may be unstable against one.", "The values with spin–orbit coupling rest on a further run, with no atom moved and the spins started along c. All the others leave it out. In our tests on six compounds, our DFT code and VASP differed by 0.01 eV per atom on average in the coupling's effect on the formation energy.", "The hull is built from a list of measured and predicted phases of these elements, in the same method. Most of those were relaxed by a learned potential and then loosely by DFT, which in a few left the potential's cell as it was.", "In our tests the cohesive energies of 22 transition metals missed by 0.4 eV per atom on average, and a compound carries its elements' errors in proportion.", "The states at the Fermi level are averaged over about 0.1 eV.", "A label such as Ga1 counts that element's sites, in the structure's order.", "The formation energy is relative to ferromagnetic bcc Fe, fcc Ir and α-Ga.", "Our list of phases has no other structure of this formula, so none was compared.", "r²SCAN puts the magnetic metals Cr, Fe and Co too low in energy beside many of their compounds, so one that has been made can seem unstable, most of all where that element is among its competing phases. In our tests, the formation energies of CoSb, Co₂P, Zr₂Co, HfCo₂, FeGe, FeSi and Cr₃Si lay about 0.1 to 0.2 eV per atom above measured ones, but those of Pt's alloys with Cr or Fe (CrPt₃, FePt, FePt₃ and Fe₃Pt) lay about as far below.", "r²SCAN can give a metal moments that are too large, or that the real one lacks, and can choose the wrong order."], "caution": "Some of these results are doubtful; see the notes after them.", "structure": {"cell": {"a": 4.287, "c": 5.984}, "sites": [["Fe", "1a", 0, 0, 0], ["Ir", "4i", 0, 0.5, 0.2507], ["Ga", "1b", 0, 0, 0.5], ["Ga", "1c", 0.5, 0.5, 0], ["Ga", "1d", 0.5, 0.5, 0.5]], "relaxed_in": "r²SCAN", "before_relaxation": {"source": "a calculated one from the Alexandria database", "space_group": "P4/mmm", "cell": {"a": 4.324, "c": 6.043}, "sites": [["Fe", "1a", 0, 0, 0], ["Ir", "4i", 0, 0.5, 0.2505], ["Ga", "1b", 0, 0, 0.5], ["Ga", "1c", 0.5, 0.5, 0], ["Ga", "1d", 0.5, 0.5, 0.5]]}}, "values": {"formation_energy_eV_per_atom": -0.39, "energy_above_hull_meV_per_atom": 6, "cohesive_energy_eV_per_atom": 5.6, "band_gap_eV": 0.0, "states_at_fermi_level_per_eV_per_atom": 0.48, "unenhanced_sommerfeld_coefficient_mJ_per_K2_per_mol_of_atoms": 1.13, "density_g_per_cm3": 15.61, "volume_Å3_per_atom": 13.75, "magnetic_order": "ferromagnetic", "kind_of_order_is_decided_in_this_method": false, "net_moment_μB_per_formula_unit": 4.56, "formation_energy_with_spin_orbit_eV_per_atom": -0.368, "band_gap_with_spin_orbit_eV": 0.0, "states_at_fermi_level_with_spin_orbit_per_eV_per_atom": 0.39, "dimensions_of_bonding": 3, "is_polar": false, "nearest_neighbours_Å": {"Ir–Ga": 2.61, "Fe–Ir": 2.62}, "neighbours": {"Fe": "8 Ir at 2.62 Å and 6 Ga (2 at 2.99 and 4 at 3.03 Å)", "Ir": "6 Ga (4 at 2.61 and 2 at 2.62 Å), 2 Fe at 2.62 Å and 6 Ir (1 at 2.98, 1 at 3.00 and 4 at 3.03 Å)", "Ga1": "8 Ir at 2.61 Å, 2 Fe at 2.99 Å and 4 Ga at 3.03 Å", "Ga2": "8 Ir at 2.62 Å, 2 Ga at 2.99 Å and 4 Fe at 3.03 Å", "Ga3": "8 Ir at 2.61 Å and 6 Ga (2 at 2.99 and 4 at 3.03 Å)"}, "lowest_mixture_of_other_formulas": [{"formula": "Ir2FeGa", "space_group": "Fm-3m", "share_of_atoms": 0.5, "formation_energy_eV_per_atom": -0.35, "structure_is_from": "the Materials Project"}, {"formula": "IrGa", "space_group": "C2/m", "share_of_atoms": 0.5, "formation_energy_eV_per_atom": -0.441, "structure_is_by_analogy": true}], "energy_above_that_mixture_meV_per_atom": 6}, "notes_on_the_results": {"notes": ["The IrGa in the mixture lies 11 meV per atom below a measured form, which is in space group Pm-3m (COD 1523837).", "The relaxed crystal is itself among the listed phases, one from Alexandria.", "The magnetic order is undecided, since the lowest states are too close to rank with confidence."]}, "run_times": {"relaxation_and_ground_state": ["The learned potential PET-OMat, first guess at the structure, which DFT may not use (8 atoms): 9 s on 4 vCPUs (AMD EPYC).", "Our DFT code, r²SCAN single point, 11 runs: from 7 s (8 atoms, 96 k-points, spin-polarised) to 23 s (8 atoms, 768 k-points, spin-polarised) on 4 vCPUs (AMD EPYC), summing to 2.8 min.", "Our DFT code, r²SCAN single point, 3 runs (16 atoms, spin-polarised): from 14 s (250 k-points, light settings) to 16 s (384 k-points) on 16 vCPUs (AMD EPYC), summing to 46 s.", "Our DFT code, r²SCAN relaxation, 3 runs (spin-polarised): from 9 s (8 atoms, 360 k-points, 6 steps) to 16 s (8 atoms, 768 k-points, 4 steps) on 16 vCPUs (AMD EPYC), summing to 39 s.", "Our DFT code, r²SCAN relaxation (16 atoms, 196 k-points, spin-polarised, 4 steps): 2.3 min on 16 vCPUs (AMD EPYC).", "Our DFT code, r²SCAN single point, 2 runs (16 atoms, 384 k-points, spin-polarised): 67 s to 2.2 min each on 16 vCPUs (AMD EPYC).", "Our DFT code, r²SCAN single point with band energies (8 atoms, 768 k-points, bands at 193 k-points, spin-polarised): 17 s on 16 vCPUs (AMD EPYC).", "Our DFT code, r²SCAN single point with density of states (8 atoms, 245 k-points, 1,960-point k-mesh for the density of states, spin-polarised): 9 s on 16 vCPUs (AMD EPYC).", "Our DFT code, r²SCAN+SOC single point with density of states (8 atoms, 245 k-points, 1,960-point k-mesh for the density of states): 24 s on 16 vCPUs (AMD EPYC).", "Together these used 2.3 vCPU-hours."]}}